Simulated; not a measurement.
{"what": "The least recoil energy that knocks In off a surface, as in sputtering and in the ion step of plasma atomic layer etching", "surface": "bare InP(110)", "kick": "It's given to the In atom, 25° from the outward normal, towards one azimuth that was drawn at random from those with no atom straight ahead.", "series": "Other records change the material, its ending, the modifier, its coverage, the kicked atoms or the angle.", "method": "Born–Oppenheimer molecular dynamics in plane-wave PAW DFT, with r²SCAN in VASP, a cutoff of 400 eV and no dipole correction. It has a shifted 2×2 mesh, Gaussian smearing of 0.08 eV, whose free energy it follows, and the PAW files In_d and P.", "search": "The kicked atoms are given one common velocity, and the rest start still, at 0 K. Velocity Verlet moves them on VASP's forces, with no thermostat and a time step that keeps each move under about 0.1 Å. As bonds stretch, the electrons are solved again from spin-polarised starts, and a lower state is taken. A trial near the threshold then goes back to about where that state became the lower. The energy that it still gains is added to the outward motion of the kicked atoms and their ligands. A trial ends once the leading atom has turned back, or has come clear, with whatever it carries, by 2.5 Å more than the covalent radii's sum and at least 4 Å, or by 0.8 Å less once it's over the whole slab and pulled by under 0.2 eV/Å. One that does neither in 1.6 ps or 700 steps, or that nears the slab's next image, counts as not leaving. One that is clear counts as leaving if it has energy to spare. That is its kinetic energy along the normal, less the binding that remains and the numerical drift of the total energy, of which a hot molecule, or one with atoms that weren't kicked, is charged only its rise's share. The binding comes from the slab and the fragment calculated apart, each neutral and as it stands. Kicks are tried until one that takes it off and one that doesn't lie within 6%. That assumes that a stronger kick never does less, which can fail where the atom runs into others or can take them with it. Where that seemed likely, a weaker kick was tried too.", "limits": "This is one site and one direction, and counts only the first flight. What leaves is taken to be neutral, and the electrons stay in their lowest state that was found. Their total spin is free to change, which a real flight may be too quick for, and would then cost more. There are no vibrations, which would spread the threshold, and no spin–orbit coupling, which would lower it for a heavy open-shell atom. It isn't the ion energy at which sputtering begins, since an ion passes on only part of its energy, and that has to be turned outwards.", "check_against_measurements": "Three thresholds in r²SCAN were checked against electron-beam damage. A threshold's largest part is the energy to free an atom, which was checked by 24 elements' cohesive energies, without zero-point or spin–orbit terms. In r²SCAN those are a mean of 0.36 eV (6%) off, and the differences between elements 0.51 eV (25%), of which 94% have the right sign. The three thresholds meet the marks that were set beforehand, and those differences miss theirs, of 20%. Neither check has a surface of this sort, so it's unchecked.", "slab": "In₃₀P₃₀, over 147 Å². The slab was cut from the bulk crystal, with 5 atomic layers and a bare, relaxed back. The lowest 2 are held. Its lattice is r²SCAN+rVV10's, from our DFT code. Its free atoms were relaxed in r²SCAN in VASP, to a largest force of 0.03 eV/Å.", "threshold_in_r²SCAN": {"eV": 6.6, "between_eV": [6.285, 6.631], "found": "where the spare energy vanishes, by interpolation", "the_In_leaves_just_above_it_as": "In", "ratio_to_the_frozen_removal_energy": 1.11}, "the_kicked_atoms": {"about": "In r²SCAN, before the kick. Bonds are judged by distance, up to 1.25 times the covalent radii's sum, but none is counted between a compound's cations, and only one for an H on a non-metal. Bader's charges scatter by about 0.1 e between like atoms.", "kicked_mass_Da": 114.8, "depth_of_the_In_under_the_highest_atom_Å": 0.64, "bonds_to_the_rest_Å": {"In–P": [2.51, 2.51, 2.52]}, "Bader_charges_e": {"the_kicked_In": 0.84, "mean_of_the_atoms_that_hold_it": {"P": -0.84}}, "the_slab's_gap_on_these_k_points_eV": 1.9}, "frozen_removal_energy": {"about": "The energy to take the kicked atoms far away with every atom frozen, theirs and the slab's, as single points on the r²SCAN structure. The slab and the free atoms are each neutral, and each the lowest that a few starting spins led to. The other methods start from r²SCAN's electronic states, and only rVV10 has long-range dispersion. Nothing relaxes, so it's more than a desorption energy.", "eV": {"r²SCAN": 5.93, "r²SCAN+rVV10": 6.17, "PBEsol": 6.35, "RPBE": 5.15, "HSE06": 5.95}, "the_methods": "agree that it costs energy", "spread_eV": 1.2, "spread_%_of_r²SCAN's": 20.2, "moments_in_r²SCAN_μB": {"free In": 1, "the slab that is left": 1.0}}, "trials_in_r²SCAN": [{"kick_eV": 6.285, "outcome": "In comes clear, but would fall back", "after_fs": 354, "steps_calculated": 93, "highest_rise_Å": 5.05, "kinetic_energy_along_the_normal_eV": 0.21, "binding_that_remains_eV": 0.41, "spare_eV": -0.3, "gained_by_changes_of_spin_state_eV": 0.01, "drift_of_the_total_energy_%_of_the_kick": 1.4}, {"kick_eV": 6.631, "outcome": "In leaves", "after_fs": 283, "steps_calculated": 77, "highest_rise_Å": 4.91, "kinetic_energy_along_the_normal_eV": 0.54, "binding_that_remains_eV": 0.45, "spare_eV": 0.03, "gained_by_changes_of_spin_state_eV": 0.01, "drift_of_the_total_energy_%_of_the_kick": 0.9}, {"kick_eV": 7.766, "outcome": "In leaves", "after_fs": 216, "steps_calculated": 64, "highest_rise_Å": 4.89, "kinetic_energy_along_the_normal_eV": 1.57, "binding_that_remains_eV": 0.58, "spare_eV": 0.86, "gained_by_changes_of_spin_state_eV": 0.02, "drift_of_the_total_energy_%_of_the_kick": 1.6}, {"kick_eV": 9.499, "outcome": "In leaves", "after_fs": 171, "steps_calculated": 60, "highest_rise_Å": 4.79, "kinetic_energy_along_the_normal_eV": 3.02, "binding_that_remains_eV": 0.93, "spare_eV": 2.01, "gained_by_changes_of_spin_state_eV": 0.03, "drift_of_the_total_energy_%_of_the_kick": 0.8}], "the_slowest_flight_that_left": {"about": "In r²SCAN, after the kick of 6.631 eV. The rise, the kinetic energy and the pull are along the normal, for the centre of mass of the kicked atoms with any ligands that hung on them, less any that have broken away. Their moment is that within the PAW spheres, which hold only part of it.", "columns": ["fs", "rise_Å", "kinetic_energy_eV", "the_cell's_potential_energy_eV", "pull_back_eV_per_Å", "moment_μB"], "rows": [[18.98, 0.56, 4.84, 0.7, 1.89, 0.0], [37.04, 1.05, 3.78, 1.78, 2.35, 0.0], [57.46, 1.54, 3.07, 2.52, 1.13, 0.13], [79.76, 2.02, 2.62, 3.02, 0.82, 0.05], [103.83, 2.51, 2.2, 3.39, 0.91, 0.02], [133.05, 3.04, 1.73, 3.96, 0.86, 0.01], [162.27, 3.5, 1.34, 4.41, 0.83, 0.0], [199.83, 4.02, 0.92, 4.82, 0.83, 0.01], [245.75, 4.54, 0.64, 5.0, 0.32, 0.13]], "hardest_pull_eV_per_Å": 2.35, "at_a_rise_of_Å": 1.05, "as_In_comes_clear": {"angle_from_the_normal_deg": 41, "kinetic_energy_of_its_sideways_motion_eV": 0.4, "kinetic_energy_of_the_slab_eV": 0.66, "largest_move_of_an_atom_of_the_slab_Å": 1.45}}, "least_energy_of_a_particle_that_could_give_the_kick": {"about": "By the kinematics of one elastic head-on collision, from the r²SCAN threshold. They hold only for one direct hit from behind the atom, as by an electron that has crossed a thin foil, and aren't thresholds for a plasma's ions.", "an_ion_eV": {"He": 50.7, "Ne": 13.0, "Ar": 8.61, "Kr": 6.76, "Xe": 6.63}, "an_electron_keV": 273.0}, "tests_of_the_method": {"The frozen removal energy in r²SCAN on a Γ-centred 3×3 mesh": {"eV": 5.93, "difference_eV": -0.01, "difference_%": -0.1}}, "structure": {"about": "In Å, with atoms counted from 0.", "cell": [[12.486, 0.0, 0.0], [0.0, 11.772, 0.0], [0.0, 0.0, 22.8]], "symbols": ["In", "In", "In", "In", "In", "In", "P", "P", "P", "P", "P", "P", "In", "In", "In", "In", "In", "In", "P", "P", "P", "P", "P", "P", "In", "In", "In", "In", "In", "In", "P", "P", "P", "P", "P", "P", "In", "In", "In", "In", "In", "In", "P", "P", "P", "P", "P", "P", "In", "In", "In", "In", "In", "In", "P", "P", "P", "P", "P", "P"], "positions": [[8.323, 0.413, 2.651], [8.323, 6.301, 2.651], [0.0, 0.414, 2.65], [0.0, 6.3, 2.651], [4.163, 0.413, 2.651], [4.162, 6.301, 2.651], [10.404, 1.655, 2.0], [10.405, 7.544, 2.002], [2.082, 1.655, 2.0], [2.081, 7.544, 2.002], [6.243, 1.657, 2.001], [6.243, 7.545, 2.001], [10.403, 2.927, 4.23], [10.406, 8.813, 4.234], [2.083, 2.927, 4.23], [2.08, 8.813, 4.234], [6.243, 2.928, 4.231], [6.243, 8.815, 4.232], [0.0, 4.403, 4.308], [0.0, 10.294, 4.313], [4.162, 4.407, 4.311], [4.161, 10.292, 4.313], [8.323, 4.407, 4.311], [8.325, 10.292, 4.313], [12.485, 5.885, 6.405], [12.485, 0.002, 6.406], [4.166, 5.892, 6.399], [4.167, 0.007, 6.398], [8.318, 5.895, 6.397], [8.319, 0.008, 6.398], [2.08, 7.389, 6.396], [2.081, 1.505, 6.395], [6.241, 7.401, 6.399], [6.241, 1.516, 6.399], [10.405, 7.39, 6.395], [10.405, 1.508, 6.397], [2.077, 8.803, 8.56], [2.077, 2.917, 8.558], [6.24, 8.82, 8.566], [6.238, 2.934, 8.568], [10.4, 8.803, 8.561], [10.397, 2.921, 8.564], [4.154, 10.292, 8.484], [4.154, 4.407, 8.485], [8.324, 10.293, 8.483], [8.32, 4.41, 8.484], [12.483, 10.288, 8.491], [12.481, 4.402, 8.489], [4.148, 0.409, 10.158], [4.148, 6.297, 10.158], [8.318, 0.408, 10.157], [8.317, 6.297, 10.159], [12.481, 0.404, 10.164], [12.482, 6.288, 10.164], [6.234, 1.648, 10.795], [6.233, 7.539, 10.796], [10.4, 1.653, 10.799], [10.401, 7.539, 10.799], [2.071, 1.656, 10.801], [2.07, 7.542, 10.802]], "held_atoms": [0, 1, 2, 3, 4, 5, 6, 7, 8, 9, 10, 11, 12, 13, 14, 15, 16, 17, 18, 19, 20, 21, 22, 23], "kicked_atoms": [48], "direction_of_the_kick": [0.324, -0.271, 0.906], "moves_of_over_0.2_Å_by_the_end_of_the_trial_at_6.631_eV": {"In 37": [0.18, -0.26, -0.01], "In 38": [-0.04, 0.19, 0.18], "In 39": [0.02, -0.28, 0.19], "P 42": [-0.43, 0.56, 0.29], "P 47": [0.22, -0.09, 0.06], "In 48": [1.8, -1.96, 4.91], "In 50": [0.25, -0.04, 0.06], "In 52": [0.22, -0.12, -0.11], "P 54": [-0.08, -0.81, -0.56], "P 56": [0.29, -0.04, 0.0], "P 58": [0.82, -1.0, -0.66]}}, "run_times": ["r²SCAN relaxation in VASP (60 atoms): 1,058 s on 32 vCPUs (AMD EPYC).", "single point in VASP (r²SCAN), 8 runs (59 to 60 atoms): 239 to 2,906 s each on 32 vCPUs (AMD EPYC).", "single points of a free atom or molecule in VASP, in several spin states (r²SCAN) (1 atoms): 41 s on 16 vCPUs (Intel Xeon).", "a leg of a r²SCAN trajectory in VASP, 17 runs (60 atoms): 2,854 to 5,422 s each on 32 vCPUs (AMD EPYC, Intel Xeon).", "single points in VASP (r²SCAN, r²SCAN+rVV10, PBEsol, RPBE), 2 runs (59 to 60 atoms): 448 to 511 s each on 32 vCPUs (AMD EPYC, Intel Xeon).", "single points of a free atom or molecule in VASP, in several spin states (r²SCAN, r²SCAN+rVV10, PBEsol, RPBE) (1 atoms): 55 s on 16 vCPUs (AMD EPYC).", "r²SCAN single point in VASP, with Bader's charges by critic2 (60 atoms): 205 s on 32 vCPUs (AMD EPYC).", "single points in VASP (r²SCAN, HSE06), 2 runs (59 to 60 atoms): 2,162 to 6,109 s each on 32 vCPUs (AMD EPYC, Intel Xeon).", "single points of a free atom or molecule in VASP, in several spin states (r²SCAN, HSE06) (1 atoms): 49 s on 16 vCPUs (Intel Xeon)."]}